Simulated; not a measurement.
{"formula": "LaZn3In", "space_group": "Cmme", "property": "relaxed structure and formation energy", "method": {"name": "r²SCAN", "program": "dft", "known_error": "On alloys and other crystals with few anions or none in our tests, it missed measured formation enthalpies by 0.05 eV per atom and volumes by 1.5% on average. Its competing phases and elements may have used any of our builds. Put on one zero, their energies agreed within 0.13 meV per atom in nine of ten, but about one magnetic run in fifty ended in another state."}, "notes": ["A learned potential took the relaxation's first steps, and DFT finished it. No distortion of lower symmetry was looked for, except any that an order of spins or orbitals brings, so the crystal may be unstable against one.", "The hull is built from a list of measured and predicted phases of these elements, in the same method. Most of those were relaxed by a learned potential and then loosely by DFT, which in a few left the potential's cell as it was.", "The states at the Fermi level are averaged over about 0.1 eV.", "A label such as Zn1 counts that element's sites, in the structure's order.", "The formation energy is relative to double hcp La, hcp Zn and tetragonal In.", "Our list of phases has no other structure of this formula, so none was compared."], "structure": {"cell": {"a": 6.244, "b": 10.834, "c": 6.208}, "sites": [["La", "4g", 0, 0.25, 0.2515], ["Zn", "4a", 0.25, 0, 0], ["Zn", "8m", 0, 0.1366, 0.7746], ["In", "4b", 0.25, 0, 0.5]], "relaxed_in": "r²SCAN", "before_relaxation": {"source": "a calculated one from the Alexandria database", "space_group": "Cmme", "cell": {"a": 6.226, "b": 11.114, "c": 6.207}, "sites": [["La", "4g", 0, 0.25, 0.253], ["Zn", "4a", 0.25, 0, 0], ["Zn", "8m", 0, 0.1387, 0.7752], ["In", "4b", 0.25, 0, 0.5]]}}, "values": {"formation_energy_eV_per_atom": -0.446, "energy_above_hull_meV_per_atom": 1, "cohesive_energy_eV_per_atom": 2.59, "band_gap_eV": 0.0, "states_at_fermi_level_per_eV_per_atom": 0.42, "unenhanced_sommerfeld_coefficient_mJ_per_K2_per_mol_of_atoms": 0.98, "density_g_per_cm3": 7.12, "volume_Å3_per_atom": 21.0, "magnetic_order": "none", "dimensions_of_bonding": 3, "is_polar": false, "nearest_neighbours_Å": {"Zn–Zn": 2.46, "Zn–In": 2.74, "La–Zn": 3.21}, "neighbours": {"La": "12 Zn at 3.21 to 3.49 Å and 4 In at 3.49 Å", "Zn1": "6 Zn (4 at 2.57 and 2 at 3.12 Å), 2 In at 3.10 Å and 4 La at 3.49 Å [distorted cuboctahedron]", "Zn2": "3 Zn (1 at 2.46 and 2 at 2.57 Å), 2 In at 2.74 Å and 4 La (1 at 3.21, 2 at 3.36 and 1 at 3.47 Å)", "In": "6 Zn (4 at 2.74 and 2 at 3.10 Å), 2 In at 3.12 Å and 4 La at 3.49 Å [distorted cuboctahedron]"}, "lowest_mixture_of_other_formulas": [{"formula": "La3Zn22", "space_group": "I4_1/amd", "share_of_atoms": 0.455, "formation_energy_eV_per_atom": -0.314, "structure_is_from": "the Materials Project"}, {"formula": "LaZnIn", "space_group": "P6_3mc", "share_of_atoms": 0.273, "formation_energy_eV_per_atom": -0.6, "structure_is_from": "our own calculations"}, {"formula": "LaZn2In2", "space_group": "I4/mmm", "share_of_atoms": 0.273, "formation_energy_eV_per_atom": -0.514, "structure_is_by_analogy": true}], "energy_above_that_mixture_meV_per_atom": 1}, "notes_on_the_results": {"notes": ["The relaxed crystal is itself among the listed phases, one from Alexandria.", "No lower state came from starting with parallel or opposed spins."]}, "run_times": {"relaxation_and_ground_state": ["The learned potential PET-MAD, first guess at the structure, which DFT may not use (10 atoms): 10 s on 4 vCPUs (AMD EPYC).", "r²SCAN single point, 8 runs (10 atoms): from 9 s (144 k-points, light settings) to 25 s (144 k-points, spin-polarised, light settings) on 4 vCPUs (AMD EPYC), summing to 2.2 min.", "r²SCAN single point, 4 runs (20 atoms, spin-polarised, light settings): from 9 s to 16 s (both of those: 72 k-points) on 16 vCPUs (AMD EPYC), summing to 47 s.", "r²SCAN relaxation, 2 runs (10 atoms): 13 s (180 k-points, 7 steps) and 14 s (448 k-points, 5 steps) on 16 vCPUs (AMD EPYC).", "r²SCAN single point with band energies (10 atoms, 240 k-points, bands at 186 k-points): 14 s on 16 vCPUs (AMD EPYC).", "Together these used 33 vCPU-minutes."]}}